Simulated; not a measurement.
{"formula": "AgMnIn4S8", "space_group": "R3m", "property": "plasma frequency and Fermi velocity", "method": {"name": "r²SCAN", "program": "The DFT code and BoltzTraP2 26.3.1", "known_error": "In our tests on 28 metals, its plasma frequencies missed the measured ones by 13% in the median and were mostly too high, most of all in the magnets Fe and FeSn, at 1.7 and 2.6 times the measured."}, "notes": ["BoltzTraP2 interpolated the bands from 189 irreducible k-points. The sums over the Fermi surface are at 300 K, without spin–orbit coupling. The plasma frequency is Drude's, unscreened. All electrons are taken to have one mean free path λ, which isn't calculated. Correlations that make electrons heavier are left out.", "These are the figures of the magnetic order that is given, and can change much with that order.", "The remaining notes are on the crystal's structure and ground state.", "Without a U, r²SCAN can turn an insulating sulfide or selenide with moments into a metal, as r²SCAN did GaV₄S₈ in our tests, though most such metals had no gap in HSE06 either.", "r²SCAN can give a metal moments that are too large, or that the real one lacks, and can choose the wrong order."], "caution": "Some of these results are doubtful; see the notes after them.", "values": {"plasma_frequency_eV": 0.91, "rms_fermi_velocity_1e5_m_per_s": 1.82, "resistivity_times_mean_free_path_1e-16_ohm_m2": 130, "lowest_plasma_frequency_eV": 0.57, "highest_plasma_frequency_eV": 1.03, "resistivity_times_mean_free_path_along_best_axis_1e-16_ohm_m2": 101, "resistivity_times_mean_free_path_along_worst_axis_1e-16_ohm_m2": 311, "spin_polarisation_of_current_percent": 100}, "structure": {"cell": {"a": 7.628, "c": 18.514}, "sites": [["Ag", "3a", 0, 0, 0], ["Mn", "3a", 0, 0, 0.3742], ["In", "3a", 0, 0, 0.7569], ["In", "9b", 0.16, 0.84, 0.2146], ["S", "3a", 0, 0, 0.1364], ["S", "3a", 0, 0, 0.6211], ["S", "9b", 0.1517, 0.8483, 0.4628], ["S", "9b", 0.1815, 0.8185, 0.9656]], "relaxed_in": "r²SCAN", "starting_structure": "a calculated one from the Alexandria database"}, "ground_state": {"method": "r²SCAN", "program": "dft", "energy_above_hull_meV_per_atom": 23, "magnetic_order": "ferromagnetic"}, "notes_on_the_results": {"notes": ["The plasma frequency is 1.03 eV in the ab plane and 0.57 along c, with a root mean square of 0.91.", "The resistivity times λ is 101 × 10⁻¹⁶ Ω m² in the ab plane and 311 along c, with a harmonic mean of 130.", "The mean plasma frequency is 0.91 eV for the majority spin and 0.00 eV for the minority spin, which add in squares. In these sums the two spins have 0.21 and 0.00 states per eV and atom. With one relaxation time, the current's spin polarisation is 100%, in favour of the majority spin.", "In this method it has few carriers, whose number rests on a slight overlap of the bands, so these figures are only rough.", "The remaining notes are on the crystal's structure and ground state.", "The Mn ions lie on a symmetry axis and, by a rough count from the net moment, may have their d level partly filled. Uniform strains that split it led to no clearly lower state, but no run started from a Jahn–Teller distortion that alternates from ion to ion. So r²SCAN could have missed a gap that needs such a distortion, or an order of the orbitals or charges."]}, "run_times": {"this_property": ["r²SCAN single point with band energies, 5 runs (14 atoms, 400 k-points, spin-polarised): from 38 s (bands at 85 k-points) to 1.7 min (bands at 320 k-points) on 16 vCPUs (AMD EPYC), summing to 5.6 min.", "BoltzTraP2, band interpolation and Boltzmann transport, 3 runs (14 atoms, 5 bands): from 2 s (85 irreducible k-points) to 3 s (189 irreducible k-points) on 4 vCPUs (AMD EPYC), summing to 8 s.", "Together these used 90 vCPU-minutes."]}}